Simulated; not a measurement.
{"formula": "MnAl2Br2Cl6", "space_group": "C2/m", "property": "electric field gradients and quadrupole couplings", "method": {"name": "r²SCAN+U+rVV10 (U = 1.7 eV on Mn)", "program": "dft", "known_error": "In our tests on 74 crystals, none a known magnet or with a U, 83 quadrupole couplings lay typically 10% from the measured ones, but small ones can be far off, and in four salts with nearly degenerate d orbitals Fe's Mössbauer splittings were mostly 1.6 to 3 times too large."}, "notes": ["The gradients are for atoms at rest. Vzz is the tensor's principal value of largest size. A coupling is the size of eQVzz/h, for the isotope's tabulated quadrupole moment Q (Stone, IAEA, INDC(NDS)-0833, 2021). A site's number counts its element's sites in the structure's order.", "The gradients are those of the magnetic state, whose order, uneven filling of the orbitals or slight distortion can give a site a gradient or an asymmetry that the structure's symmetry forbids. Where it makes a site's atoms differ, the largest is given. An NQR line leaves out the hyperfine field of that order, which would split it.", "The remaining notes are on the crystal's structure and ground state.", "In our tests on five chlorides and bromides, the gap in r²SCAN with a U was up to 1.5 eV too narrow.", "r²SCAN+U+rVV10 can choose the wrong magnetic order, or give one to a crystal that really has none."], "caution": "Some of these results are doubtful; see the notes after them.", "values": {"sites": {"Mn": {"Vzz_1e21_V_per_m2": -1.65, "asymmetry": 0.53, "isotope": "55Mn", "quadrupole_coupling_size_MHz": 13.2, "highest_NQR_line_MHz": 3.77}, "Al": {"Vzz_1e21_V_per_m2": -1.85, "asymmetry": 0.31, "isotope": "27Al", "quadrupole_coupling_size_MHz": 6.56, "highest_NQR_line_MHz": 1.93}, "Br": {"Vzz_1e21_V_per_m2": 28.0, "asymmetry": 0.47, "isotope": "79Br", "quadrupole_coupling_size_MHz": 209, "highest_NQR_line_MHz": 108}, "Cl1": {"Vzz_1e21_V_per_m2": 13.1, "asymmetry": 0.04, "Vzz_axis": "towards a neighbouring Al", "isotope": "35Cl", "quadrupole_coupling_size_MHz": 25.9, "highest_NQR_line_MHz": 13.0}, "Cl2": {"Vzz_1e21_V_per_m2": -9.95, "asymmetry": 0.92, "Vzz_axis": "at 90° to its shortest bond (to Al)", "isotope": "35Cl", "quadrupole_coupling_size_MHz": 19.7, "highest_NQR_line_MHz": 11.1}}}, "structure": {"cell": {"a": 12.827, "b": 7.712, "c": 6.151, "beta": 93.64}, "sites": [["Mn", "2a", 0, 0, 0], ["Al", "4i", 0.1782, 0, 0.6394], ["Br", "4i", 0.1784, 0, 0.2626], ["Cl", "4i", 0.3352, 0, 0.7578], ["Cl", "8j", 0.0876, 0.2161, 0.7572]], "relaxed_in": "r²SCAN+U+rVV10 (U = 1.7 eV on Mn)", "starting_structure": "a calculated one from the Open Quantum Materials Database"}, "ground_state": {"method": "r²SCAN+U+rVV10", "program": "dft", "energy_above_hull_meV_per_atom": 48, "magnetic_order": "antiferromagnetic"}, "notes_on_the_results": {"notes": ["By Löwdin's projections, Cl1's p orbital along the axis of Vzz holds 1.69 electrons, and the two across it 1.90 each on average; Cl2's p orbital along the axis of Vzz holds 1.92 electrons, and the two across it 1.77 each on average. These counts move charge from anions to cations, so they compare only between sites with like neighbours, and to about 0.03 electron. In our tests such counts followed large changes of a gradient, but not always those of about 10%.", "Where the asymmetry is near 1, Vzz's sign and axis say little.", "The remaining notes are on the crystal's structure and ground state.", "The crystal's relaxation moved far from the starting structure."]}, "run_times": {"this_property": ["r²SCAN+U+rVV10 single point with electric field gradients (22 atoms, 72 k-points, spin-polarised): 37 s on 16 vCPUs (Intel Xeon).", "r²SCAN+U+rVV10 single point (22 atoms, 72 k-points, spin-polarised): 59 s on 16 vCPUs (Intel Xeon).", "Together these used 26 vCPU-minutes."]}}